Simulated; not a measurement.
{"formula": "K2CeCrSe4", "space_group": "P2/m", "property": "relaxed structure and formation energy", "method": {"name": "r²SCAN+rVV10", "program": "dft", "known_error": "On compounds with a large volume per atom in our tests, it missed measured formation enthalpies by 0.06 eV per atom and volumes by 1.7% on average. Its competing phases and elements may have used any of our builds. Put on one zero, their energies agreed within 0.13 meV per atom in nine of ten, but about one magnetic run in fifty ended in another state."}, "notes": ["A learned potential took the relaxation's first steps, and DFT finished it. No distortion of lower symmetry was looked for, except any that an order of spins or orbitals brings, so the crystal may be unstable against one.", "The hull is built from a list of measured and predicted phases of these elements, in the same method. Most of those were relaxed by a learned potential and then loosely by DFT, which in a few left the potential's cell as it was.", "In our tests the cohesive energies of 22 transition metals missed by 0.4 eV per atom on average, and a compound carries its elements' errors in proportion.", "The states at the Fermi level are averaged over about 0.1 eV.", "A label such as K1 counts that element's sites, in the structure's order.", "The formation energy is relative to bcc K, fcc Ce, antiferromagnetic bcc Cr and trigonal Se.", "Our list of phases has no other structure of this formula, so none was compared.", "r²SCAN leaves the 4f electron of trivalent Ce at the Fermi level, which can make an insulator a metal. A partly filled 4f shell has several states in r²SCAN, and a calculation can end in one that is up to 0.1 eV per atom above the lowest.", "Without a U, r²SCAN+rVV10 can turn an insulating sulfide or selenide with moments into a metal, as r²SCAN did GaV₄S₈ in our tests, though most such metals had no gap in HSE06 either.", "r²SCAN+rVV10 can give a metal moments that are too large, or that the real one lacks, and can choose the wrong order.", "The moment on Ce is the spin alone, without the orbital moment, which opposes the spin and is usually larger."], "caution": "Some of these results are doubtful; see the notes after them.", "values": {"formation_energy_eV_per_atom": -1.488, "energy_above_hull_meV_per_atom": 92, "cohesive_energy_eV_per_atom": 4.08, "band_gap_eV": 0.0, "states_at_fermi_level_per_eV_per_atom": 0.54, "unenhanced_sommerfeld_coefficient_mJ_per_K2_per_mol_of_atoms": 1.28, "density_g_per_cm3": 4.46, "volume_Å3_per_atom": 27.28, "magnetic_order": "ferromagnetic", "kind_of_order_is_decided_in_this_method": false, "net_moment_μB_per_formula_unit": 4.0, "dimensions_of_bonding": 3, "is_polar": false, "nearest_neighbours_Å": {"Cr–Se": 2.65, "Ce–Se": 2.92, "K–Se": 3.17}, "neighbours": {"K1": "6 Se at 3.39 Å [KSe₆ octahedron, angles 75 to 105°]", "K2": "6 Se (4 at 3.17 and 2 at 3.19 Å)", "Ce": "6 Se at 2.92 Å [CeSe₆ octahedron, angles 82 to 98°]", "Cr": "6 Se (2 at 2.65 and 4 at 2.70 Å) [CrSe₆ octahedron, angles 81 to 99°]", "Se1": "1 Cr at 2.65 Å, 2 Ce at 2.92 Å and 3 K (2 at 3.17 and 1 at 3.39 Å)", "Se2": "2 Cr at 2.70 Å, 1 Ce at 2.92 Å and 3 K (1 at 3.19 and 2 at 3.39 Å)"}, "lowest_mixture_of_other_formulas": [{"formula": "KCeSe2", "space_group": "R-3m", "share_of_atoms": 0.5, "formation_energy_eV_per_atom": -2.028, "structure_is_by_analogy": true}, {"formula": "KCrSe2", "space_group": "R-3m", "share_of_atoms": 0.5, "formation_energy_eV_per_atom": -1.133, "structure_is_by_analogy": true}], "energy_above_that_mixture_meV_per_atom": 92}, "structure": {"cell": {"a": 7.041, "b": 4.113, "c": 7.906, "beta": 107.59}, "sites": [["K", "1a", 0, 0, 0], ["K", "1e", 0.5, 0.5, 0], ["Ce", "1f", 0, 0.5, 0.5], ["Cr", "1g", 0.5, 0, 0.5], ["Se", "2m", 0.2647, 0, 0.7056], ["Se", "2n", 0.296, 0.5, 0.3088]], "relaxed_in": "r²SCAN+rVV10", "before_relaxation": {"source": "a calculated one from the Alexandria database", "space_group": "P2/m", "cell": {"a": 6.994, "b": 4.165, "c": 8.028, "beta": 107.55}, "sites": [["K", "1a", 0, 0, 0], ["K", "1e", 0.5, 0.5, 0], ["Ce", "1f", 0, 0.5, 0.5], ["Cr", "1g", 0.5, 0, 0.5], ["Se", "2m", 0.2575, 0, 0.7028], ["Se", "2n", 0.2919, 0.5, 0.3111]]}}, "notes_on_the_results": {"notes": ["Through its 6 Se, Ce shares edges with 2 Ce and 4 Cr. Through its 6 Se, Cr shares edges with 4 Ce and 2 Cr. That count leaves out K.", "The magnetic order is undecided, since the lowest states are too close to rank with confidence.", "The search for the ground state has two passes, and its times and messages cover both. That descent is used where it ends clearly lower. The competing phases had no such descent, so a magnetic one may have a lower state too, which would raise the crystal against it.", "The filling of the orbitals can lower the symmetry, and so split sites and k-points that would be equivalent. The space group, polarity and names of k-points here are those of the structure with any slight distortion averaged out."]}, "run_times": {"relaxation_and_ground_state": ["The learned potential PET-OMat, first guess at the structure, which DFT may not use (8 atoms): 14 s on 4 vCPUs (AMD EPYC).", "r²SCAN+rVV10 single point, 3 runs (spin-polarised): from 1.9 min (8 atoms, 48 k-points) to 24 min (16 atoms, 224 k-points) on 4 vCPUs (Intel Xeon), summing to 32 min.", "r²SCAN+rVV10 single point, 12 runs (spin-polarised): from 18 s (8 atoms, 144 k-points, light settings) to 7.5 min (8 atoms, 420 k-points) on 16 vCPUs, summing to 22 min.", "r²SCAN+rVV10 relaxation, 4 runs (8 atoms, spin-polarised): from 2.0 min (168 k-points, 5 steps) to 4.6 min (432 k-points, 5 steps) on 16 vCPUs (Intel Xeon), summing to 15 min.", "r²SCAN+rVV10 single point, 4 runs (spin-polarised): from 27 s (32 atoms, 48 k-points, light settings) to 3.0 min (16 atoms, 216 k-points) on 16 vCPUs, summing to 6.2 min.", "r²SCAN+rVV10 relaxation, 2 runs (spin-polarised): 56 s (16 atoms, 96 k-points, 4 steps) and 2.6 min (32 atoms, 48 k-points, 5 steps) on 16 vCPUs (Intel Xeon).", "r²SCAN+rVV10 search for the lowest filling of the orbitals, 13 runs (spin-polarised): from 56 s (8 atoms, 144 k-points, light settings) to 8.9 min (16 atoms, 224 k-points) on 4 vCPUs (Intel Xeon), summing to 39 min.", "r²SCAN+rVV10 relaxation (8 atoms, 180 k-points, spin-polarised, 6 steps): 5.2 min on 4 vCPUs (Intel Xeon).", "r²SCAN+rVV10 single point with band energies, 2 runs (8 atoms, 448 k-points, spin-polarised): 5.7 min (bands at 5 k-points) and 8.9 min (bands at 281 k-points) on 4 vCPUs (Intel Xeon).", "r²SCAN+rVV10 search for the lowest filling of the orbitals with band energies, 2 runs (8 atoms, 448 k-points, spin-polarised): 4.0 min (bands at 5 k-points) and 6.8 min (bands at 281 k-points) on 4 vCPUs (Intel Xeon).", "Together these used 19 vCPU-hours."]}}